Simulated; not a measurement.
{"formula": "LiLaTh2N4", "space_group": "Cmcm", "property": "spin–orbit splittings at the band edges", "method": {"name": "r²SCAN with spin–orbit coupling", "program": "dft", "known_error": "In our tests on 11 semiconductors with no atom heavier than tellurium, r²SCAN's split-off energies were typically 5% under the measured ones (in Carrier and Wei, arXiv:cond-mat/0403409), while its gaps are usually too narrow, and its spin splittings have had only one test against measurement (Sakano et al., arXiv:1205.3005)."}, "notes": ["The bands, and so the gap, were made self-consistent with spin–orbit coupling, with no atom moved.", "The crystal has an inversion, which with time reversal keeps every level twofold, so no band's spins are split.", "Coordinates of k are in the reciprocal axes of the conventional cell.", "The remaining notes are on the crystal's structure and ground state.", "With spin–orbit coupling a gap in r²SCAN is usually too narrow, so it needn't be nearer the real one than the gap without."], "values": {"r²SCAN_gap_without_the_coupling_eV": 0.92, "r²SCAN_gap_with_the_coupling_eV": 0.64, "valence_top_at": "zone-boundary point k = (0.5, 0.5, 0)", "conduction_bottom_at": "zone-boundary point k = (0, 1, 0)", "valence_spin_splitting_meV": 0, "valence_spin_splitting_coefficient_α_eV_Å": 0, "conduction_spin_splitting_meV": 0, "conduction_spin_splitting_coefficient_α_eV_Å": 0}, "structure": {"cell": {"a": 3.655, "b": 11.86, "c": 11.883}, "sites": [["Li", "4c", 0, 0.167, 0.25], ["La", "4c", 0, 0.9, 0.25], ["Th", "8f", 0, 0.3679, 0.5598], ["N", "4a", 0, 0, 0], ["N", "4c", 0, 0.5471, 0.25], ["N", "8f", 0, 0.2602, 0.1132]], "relaxed_in": "r²SCAN", "starting_structure": "a calculated one from the Alexandria database"}, "ground_state": {"method": "r²SCAN", "program": "dft", "energy_above_hull_meV_per_atom": 3, "magnetic_order": "none"}, "notes_on_the_results": {"notes": ["Without the coupling, the valence edge at the zone-boundary point k = (0.5, 0.5, 0) has three levels within 262 meV. With it, the second pair of levels there lies 142 meV lower than the first, and the third 569 meV lower. The closest fit to one threefold level has a split-off energy of 465 meV. That doesn't count as a value, since without the coupling another level lies only 9.5 meV beyond them, and may be among those pairs.", "Without the coupling, the conduction edge isn't a threefold level that lies clear of the other bands, so it gets no split-off energy.", "The remaining notes are on the crystal's structure and ground state.", "At its size, the gap in r²SCAN is typically 20 to 40% too narrow, by our tests, and can be under half the real one."]}, "run_times": {"this_property": ["r²SCAN+SOC single point with band energies (16 atoms, 80 k-points, with a search for the band edges over many further k-points): 23 s on 16 vCPUs (AMD EPYC)."]}}